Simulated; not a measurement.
{"formula": "La4GeSi3", "space_group": "Cm", "property": "magnetic ground state among collinear orders", "method": {"name": "r²SCAN", "program": "dft", "known_error": "On metals with no moment on V to Ni or in an f shell in our tests, it told rightly whether a magnet has a net moment or is an antiferromagnet in 4 of 7, gave moments to 7 of 18 that have no magnetic order, and made weak magnets' moments several times too large. Its competing phases and elements may have used any of our builds. Put on one zero, their energies agreed within 0.13 meV per atom in nine of ten, but about one magnetic run in fifty ended in another state."}, "notes": ["The moments are spins alone, and a site's is that within a sphere whose radius is about 0.4 of its atom's shortest bond.", "A label such as La1 counts that element's sites, in the structure's order."], "caution": "Some of these results are doubtful; see the notes after them.", "structure": {"cell": {"a": 13.574, "b": 4.605, "c": 6.678, "beta": 90.31}, "sites": [["La", "2a", 0, 0, 0], ["La", "2a", 0.1008, 0, 0.4985], ["La", "2a", 0.2742, 0, 0.9973], ["La", "2a", 0.824, 0, 0.5036], ["Ge", "2a", 0.4547, 0, 0.3113], ["Si", "2a", 0.4586, 0, 0.692], ["Si", "2a", 0.6409, 0, 0.8131], ["Si", "2a", 0.6456, 0, 0.1837]], "relaxed_in": "r²SCAN", "starting_structure": "a calculated one from the Open Quantum Materials Database"}, "values": {"magnetic_order": "antiferromagnetic", "kind_of_order_is_decided_in_this_method": true, "net_moment_μB_per_formula_unit": 0.0, "site_moments_μB": {"La1": [0.03, -0.03], "La2": [0.04, -0.04], "La3": [0.05, -0.05], "La4": [0.08, -0.08], "Si1": [0.01, -0.01], "Si2": [0.01, -0.01]}}, "ground_state": {"method": "r²SCAN", "program": "dft", "energy_above_hull_meV_per_atom": 9}, "notes_on_the_results": {"notes": ["Learned potentials relaxed some other structures of this formula and put them higher, and DFT didn't calculate them, so one may still be lower.", "Spins are opposed in all of the La2–La4 pairs at 3.76 Å and in none at 3.81 Å. Each spin is spread over several atoms or lies between them. The spin density's absolute value adds up to 0.73 μB per formula unit, and the moments within atomic spheres, without their signs, to 0.22. The state that counts as parallel spins has a net moment of 0.51 μB per formula unit. DFT often gives a metal weak moments that the real one lacks, so this one's may not be real.", "This is the lowest state found from 16 collinear starts. With the full k-points, and relaxed only where that promised a gain, this state lies 2.7 meV per magnetic atom below parallel spins. Relaxing this order promised next to no gain, so its structure is the one to which the parallel start relaxed. Most of the moment lies outside the spheres of the atoms that count as magnetic, so these energies aren't couplings between those atoms' spins. The atoms that count as magnetic here are 3/4 of the La.", "Another opposed order of its spins, which wasn't relaxed, may lie as low, and would have somewhat different moments and bands."]}}